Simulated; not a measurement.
{"formula": "Sc3Ir", "space_group": "Pnma", "property": "Bader charges", "method": {"name": "r²SCAN, with Bader's analysis of the density", "program": "our DFT code", "known_error": "In our tests on over 100 crystals, our DFT code's and VASP's mean charges of an element differed by 0.01 e in the median, and by about 0.3 e at most, in perchlorates, where our DFT code's match a calculation with all the electrons."}, "notes": ["Sites are numbered by element in the order of the structure's list, and are given only where an element's atoms differ by 0.05 e or more.", "A Bader charge is not an oxidation state: in a salt it's usually smaller, and in an alloy it also counts how the atoms share the space.", "Our own script averages the atoms' charges, and gives any maximum of the density on a bond between two like atoms of a non-metal or metalloid to those atoms.", "Electrons between the atoms, as in an electride, count as an atom's unless the density has a maximum there.", "The values leave out spin–orbit coupling."], "caution": "The crystal's structure or ground state is in some doubt; see the notes after the results.", "values": {"mean_charges_e": {"Sc": 1.13, "Ir": -3.39}, "charges_of_unlike_sites_e": {"Sc1": 0.83, "Sc2": 1.28}, "mean_basin_volumes_Å3": {"Sc": 15.5, "Ir": 39.1}}, "structure": {"cell": {"a": 6.754, "b": 8.358, "c": 6.063}, "sites": [["Sc", "4c", 0.0324, 0.25, 0.1023], ["Sc", "8d", 0.1778, 0.0558, 0.6808], ["Ir", "4c", 0.3965, 0.25, 0.9748]], "relaxed_in": "r²SCAN", "starting_structure": "a calculated one, made by putting other elements into a structure from the Materials Project or the Crystallography Open Database and relaxing it with the learned potential PET-OMat"}, "ground_state": {"method": "r²SCAN", "program": "our DFT code", "energy_above_hull_meV_per_atom": 36, "magnetic_order": "none"}, "notes_on_the_results": {"notes": ["The remaining notes are on the crystal's structure and ground state.", "Learned potentials relaxed some other structures of this formula and put them higher, and DFT didn't calculate them, so one may still be lower."]}, "run_times": {"this_property": ["Our DFT code, r²SCAN single point with Bader charges (16 atoms, 240 k-points): 29 s on 16 vCPUs (Intel Xeon)."]}}